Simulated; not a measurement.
{"formula": "ScMg2Rh2", "space_group": "Cmmm", "property": "optical response and colour of a metal", "method": {"name": "r²SCAN", "program": "dft", "known_error": "In our tests on 21 metals, its reflectance near 633 nm missed the measured one by 4 percentage points in the median, but by 19 to 28 in copper, TiN and AuAl₂, and in an earlier test by 38 in VN."}, "notes": ["The spectrum is that of independent particles, without local fields or spin–orbit coupling. The free electrons' damping isn't calculated, but taken as 0.1 eV. The transitions between bands are smeared by 0.1 eV, and their lifetimes, which would smooth peaks and dips, are left out.", "A reflectance is a flat surface's at normal incidence, and the colour is that of its mirror reflection in daylight. They and ε are means over polarisations. The film is free-standing and has that mean ε, and the sunlight is AM1.5G. The sphere is far smaller than the wavelength, and a value for a range is a mean over photon energy.", "The lowest plasmon is taken as the first energy at which ε₁ rises through zero with an ε₂ under 2, or under 5 if that zero is sharp. The strongest peak of energy loss can lie far higher. Over 8 eV ε₁ often grazes zero, so the plasmon can be many eV wide, and another zero could have counted. Its energy hasn't been tested against measurement."], "structure": {"cell": {"a": 3.164, "b": 18.113, "c": 3.129}, "sites": [["Sc", "2a", 0, 0, 0], ["Mg", "4i", 0, 0.1718, 0], ["Rh", "4j", 0, 0.4113, 0.5]], "relaxed_in": "r²SCAN", "starting_structure": "a calculated one from the Alexandria database"}, "values": {"unscreened_plasma_energy_of_free_electrons_eV": 4.76, "least_unscreened_plasma_energy_over_polarisations_eV": 4.12, "polarisation_of_plasmon_and_onset": "along b", "lowest_plasmon_eV": 10.17, "interband_onset_eV": null, "reflectance_percent": {"450 nm": 42, "550 nm": 54, "633 nm": 63, "650 nm": 65}, "permittivity_at_633_nm": {"ε1": -8.0, "ε2": 12}, "interband_ε2": {"0.5 eV": 33, "0.75 eV": 45, "1 eV": 46, "1.25 eV": 35, "1.5 eV": 23, "2 eV": 12, "3 eV": 8.7, "5 eV": 9.3}, "plasmonic_quality_−ε1/ε2_at_633_nm": 0.66, "colour_CIELAB": {"L*": 79, "a*": 3, "b*": 13, "C*": 13}, "sunlight_absorbed_by_an_opaque_piece_percent": 38, "daylight_through_a_10_nm_film_percent": 38, "width_of_hyperbolic_range_eV": 0.0, "absorption_of_a_small_sphere_in_water_um2_per_um3": {"400 to 700 nm": 25, "700 to 1350 nm": 4.4}, "mean_interband_ε2_from_800_to_2500_nm": 38}, "ground_state": {"method": "r²SCAN", "program": "dft", "energy_above_hull_meV_per_atom": 72, "magnetic_order": "none"}, "notes_on_the_results": {"notes": ["The free electrons' plasma energy is 4.76 eV (4.1 along a, 5.7 along b and 4.2 along c). The plasmon is given for light polarised along b, where the crystal conducts best. That polarisation's ε₁ first rises through zero at 3.27 eV, but with an ε₂ of 7.0 that is too damped to count as a plasmon. The lowest zero that is sharp, or has little loss, is the plasmon at 10.17 eV.", "Up to 8 eV, the mean ε₂ of the transitions between bands has local peaks of 48 at 0.9 eV and 11 at 4.0 eV. For light polarised along b, the ε₂ of the transitions between bands is already over 1 at 0.3 eV, the lowest energy that is looked at, so no onset is given. A clear window, in which it stays under 1 just above the plasmon, is looked for only where the plasmon lies under 5 eV.", "At 633 nm, by axis, ε is −6.5 + 11i along a, −12 + 9.5i along b and −5.7 + 16i along c. Depending on the polarisation, it reflects 59% along a, 72% along b and 58% along c, a contrast of 14 points.", "The absorption of a small sphere of it in water has no strong, clear peak between 0.5 and 5 eV, but rises to 58 μm² per μm³ by 5 eV. The sphere's plasmon needs ε₁ near −3.5 and a small ε₂.", "From 2.61 eV to 3.40 eV, ε₁ is negative for one polarisation and positive for another, and that is the widest of several such stretches. But to count as hyperbolic it has to be larger in size than ε₂ in both, and no such range is 0.05 eV wide. Within that stretch it comes nearest at 2.88 eV, where ε is 2.0 + 8.2i along a, −1.6 + 6.8i along b and −0.74 + 11i along c."]}, "run_times": {"this_property": ["r²SCAN single point with independent-particle optics (5 atoms, 630 k-points, 315-point k-mesh for the optics, 75 bands, k·p interpolation between the k-points): 57 s on 4 vCPUs (AMD EPYC)."]}}